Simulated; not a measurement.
{"formula": "ThZnAsN", "space_group": "R-3m", "property": "refractive index and optical absorption", "method": {"name": "r²SCAN by independent particles, moved to HSE06's gap, without excitons, local fields, phonons or spin–orbit coupling", "program": "dft", "known_error": "In our tests on 54 crystals with direct gaps over 1.2 eV, it missed the refractive index measured below the gap by 3% on average, while Abbe numbers were about a quarter too high, and absorption near the edge was often only half the measured."}, "notes": ["The onsets share the error of HSE06's gap. In our tests on 150 semiconductors to which it gave 1 to 4 eV, HSE06 missed the measured gap by 0.3 eV on average, and was up to about 1 eV too narrow in ionic ones."], "caution": "Some of these results are doubtful; see the notes after them.", "structure": {"cell": {"a": 4.067, "c": 32.103}, "sites": [["Th", "6c", 0, 0, 0.1215], ["Zn", "6c", 0, 0, 0.3045], ["As", "6c", 0, 0, 0.3862], ["N", "6c", 0, 0, 0.1946]], "relaxed_in": "r²SCAN", "starting_structure": "a calculated one, made by putting other elements into a structure from the Materials Project or the Crystallography Open Database and relaxing it with the learned potential PET-OMat"}, "values": {"refractive_index_at_long_wavelengths": 3.17, "electronic_permittivity": 10.0, "refractive_index_at_589_nm": 3.59, "refractive_index_at_589_nm_by_polarisation": {"across c": 3.55, "along c": 3.67}, "birefringence_at_long_wavelengths": 0.117, "birefringence_at_589_nm": 0.126, "abbe_number": null, "onset_of_direct_absorption_at_1_per_μm_eV": 1.88, "onset_above_band_gap_eV": 0.52, "onset_of_direct_absorption_at_10_per_μm_eV": 2.7, "direct_absorption_at_589_nm_per_μm": 2.6, "efficiency_of_an_ideal_solar_cell_0.5_μm_thick_by_direct_absorption_percent": 17.9}, "ground_state": {"method": "r²SCAN", "program": "dft", "energy_above_hull_meV_per_atom": 0, "magnetic_order": "none"}, "notes_on_the_results": {"notes": ["Every transition is moved up by 0.39 eV, which makes the least direct gap 1.46 eV, as in HSE06. The band gap in HSE06 is 1.36 eV, and without phonons nothing is absorbed between the two.", "The transition across r²SCAN's least direct gap, at Γ, is weak: its Kane energy 2|p|²/m is 0.04 eV, as a mean over polarisations (0.06 across c and 0.00 along c). That is summed over the 2 transitions within about 0.03 eV of the lowest. The first transition at that point whose mean Kane energy is 1 eV or more lies 0.46 eV higher.", "Direct absorption that is under 1 per μm, but can still matter in a thick piece, begins at the least direct gap of 1.46 eV.", "Some polarisation reaches 1 per μm at 1.86 eV, and at 1.99 eV all of them do, a spread of 0.13 eV. By axis, it is first reached at 1.99 eV across c and 1.86 eV along c.", "Up to 8 eV, the mean ε₂, smoothed by 0.1 eV, has a peak of 19 at 4.7 eV.", "Light of 589 nm lies above the direct gap, so the index there is the real part of a complex one, which we haven't tested and which can change fast with the wavelength. The mean index rises by 0.3384 from 656 to 486 nm, for an Abbe number of 7.6, which doesn't count, since the crystal absorbs at or near those wavelengths.", "Sunlight (AM1.5G) offers 34.5 mA/cm² above the band gap of 1.36 eV, of which a film 500 nm thick on a mirror, with no reflection at its front, absorbs 18.6 by direct transitions. With only the radiative loss of a perfect absorber with that gap, a film's efficiency would be 17.9%.", "Spin–orbit coupling, which is left out, narrows the least direct gap by 0.10 eV, and may move the onsets by as much.", "The remaining notes are on the crystal's structure and ground state.", "At its size, the gap in r²SCAN is typically 20 to 40% too narrow, by our tests, and can be under half the real one."]}, "run_times": {"this_property": ["HSE06 single point with band energies (8 atoms, 98 k-points, bands at 2 k-points): 17 s on 16 vCPUs (AMD EPYC).", "r²SCAN single point with independent-particle optics (8 atoms, 338 k-points, 169-point k-mesh for the optics, 99 bands, k·p interpolation between the k-points): 39 s on 4 vCPUs (Intel Xeon).", "r²SCAN single point with independent-particle optics (8 atoms, 338 k-points, 1 k-point for the optics, 36 empty bands): 17 s on 4 vCPUs (Intel Xeon).", "Together these used 8.3 vCPU-minutes."]}}